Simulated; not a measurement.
{"formula": "LiSrSmS3", "space_group": "C2/m", "property": "band gap", "method": {"name": "HSE06, without phonons or spin–orbit coupling", "program": "our DFT code", "known_error": "In our tests on six semiconductors with 4f electrons in the core, HSE06's gap was narrower than the measured one, mostly an edge of absorption, by 0.35 eV on average and by up to 0.6."}, "notes": ["Real 4f levels can lie within the gap, and absorb light below it.", "Coordinates of k are in the reciprocal axes of the conventional cell.", "The remaining notes are on the crystal's structure and ground state.", "Sm is calculated as trivalent, with its 4f electrons held in the core, so their moment and levels are left out. Its PAW file is pslibrary's, regenerated with an added f projector that was set by agreement with VASP.", "Sm's empty 4f level may really lie below the conduction band, and narrow the gap."], "values": {"band_gap_eV": 2.46, "gap_type": "indirect", "valence_top_at": "Γ", "conduction_bottom_at": "zone-boundary point k = (1, 0, 0)", "least_direct_gap_eV": 2.66, "least_direct_gap_at": "zone-boundary point k = (1, 0, 0)"}, "structure": {"cell": {"a": 17.199, "b": 4.019, "c": 8.372, "beta": 104.28}, "sites": [["Li", "4i", -0.0022, 0, 0.7001], ["Sr", "4i", 0.3673, 0, 0.9347], ["Sm", "4i", 0.3342, 0, 0.4081], ["S", "2a", 0, 0, 0], ["S", "2d", 0, 0.5, 0.5], ["S", "4i", 0.1662, 0, 0.3565], ["S", "4i", 0.1757, 0, 0.8216]], "relaxed_in": "r²SCAN", "starting_structure": "a calculated one from the Open Quantum Materials Database"}, "ground_state": {"method": "r²SCAN", "program": "our DFT code", "energy_above_hull_meV_per_atom": 0, "band_gap_eV": 1.94, "magnetic_order_without_4f_moments": "none"}, "run_times": {"this_property": ["Our DFT code, HSE06 single point with band energies (12 atoms, 36 k-points, bands at 4 k-points): 2.1 min on 16 vCPUs (Intel Xeon)."]}}